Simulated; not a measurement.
{"formula": "Ag3Cu3P2S8", "space_group": "P1", "property": "band gap", "method": {"name": "HSE06, without phonons or spin–orbit coupling, but for the values that name the coupling", "program": "dft", "known_error": "In our tests on 80 compounds of Cu or Ag, HSE06 missed the measured gap by 0.35 eV on average, and was usually too narrow."}, "notes": ["Coordinates of k are in the reciprocal axes of the conventional cell."], "values": {"band_gap_eV": 2.34, "gap_type": "indirect", "valence_top_at": "zone-boundary point k = (0, 0.5, 0)", "conduction_bottom_at": "Γ", "least_direct_gap_eV": 2.5, "least_direct_gap_at": "Γ", "band_gap_with_spin_orbit_eV": 2.34}, "measured": ["Measured on Ag1.5Cu1.5PS4 (alloy, Pmn21): band gap 2.37 eV (diffuse reflectance)."], "structure": {"cell": {"a": 6.262, "b": 6.366, "c": 7.704, "alpha": 89.58, "beta": 89.62, "gamma": 89.49}, "sites": [["Ag", "1a", 0, 0, 0], ["Ag", "1a", 0.0078, 0.4742, 0.7402], ["Ag", "1a", 0.4841, 0.2983, 0.4911], ["Cu", "1a", 0.0024, 0.4866, 0.2463], ["Cu", "1a", 0.4876, 0.8574, 0.7514], ["Cu", "1a", 0.494, 0.8417, 0.2469], ["P", "1a", 0.4943, 0.348, 0.002], ["P", "1a", 0.9807, 0.974, 0.4921], ["S", "1a", 0.3131, 0.9353, 0.4969], ["S", "1a", 0.3624, 0.5026, 0.2162], ["S", "1a", 0.4, 0.0325, 1.0014], ["S", "1a", 0.4005, 0.5018, 0.7771], ["S", "1a", 0.8208, 0.3629, 0.0144], ["S", "1a", 0.8521, 0.8472, 0.7161], ["S", "1a", 0.859, 0.8161, 0.2782], ["S", "1a", 0.8899, 0.2847, 0.4754]], "relaxed_in": "r²SCAN", "starting_structure": "a calculated one from the Materials Project"}, "ground_state": {"method": "r²SCAN", "program": "dft", "energy_above_hull_meV_per_atom": 6, "band_gap_eV": 1.46, "magnetic_order": "none"}, "notes_on_the_results": {"notes": ["Spin–orbit coupling doesn't change the gap in r²SCAN on this structure, and so is taken not to change HSE06's."]}, "run_times": {"this_property": ["HSE06 single point with band energies (16 atoms, 54 k-points, bands at 4 k-points): 3.1 min on 32 vCPUs (AMD EPYC).", "r²SCAN+SOC single point with band energies (16 atoms, 36 k-points, with a search for the band edges): 11 min on 16 vCPUs (Intel Xeon).", "Together these used 4.5 vCPU-hours.", "Of these, the runs added for a study of the band edges with spin–orbit coupling used 2.8 vCPU-hours."]}}